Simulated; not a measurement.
{"material": "amorphous As₁₁Ge₁₁Se₇₈", "nominal_atomic_percent": {"As": 11.0, "Ge": 11.0, "Se": 78.0}, "how_its_cells_were_made": "A learned potential (a NEP) cooled 6 melts of about 100 atoms (starting temperature 1200 K) at 0.7 K/ps, under 0.3 GPa, and another, PET-MAD, annealed them. VASP, in r²SCAN+rVV10 without spin, then relaxed each glass's atoms and volume at 0 K. The melts were cooled under a load, which was chosen to bring six trial glasses near their measured densities. So fast a quench leaves more disorder than a real glass has, and the composition may really crystallise or unmix.", "cell": "Number 6 of 6. One cell's values scatter about the glass's.", "atoms_in_the_cell": {"As": 12, "Ge": 11, "Se": 80}, "structure": {"method": "A learned potential's quench, last relaxed in r²SCAN+rVV10 by our DFT code.", "cubic_cell_side_angstrom": 14.615, "positions_angstrom": {"As": [[5.28, 1.01, 7.64], [12.22, 3.41, 8.72], [14.36, 4.78, 1.23], [4.95, 6.85, 7.52], [1.63, 14.35, 12.08], [9.14, 13.82, 7.72], [6.28, 7.56, 12.36], [0.77, 4.04, 5.37], [9.72, 3.55, 2.66], [7.13, 13.94, 0.85], [11.43, 8.57, 14.5], [13.83, 7.07, 4.73]], "Ge": [[14.24, 5.53, 9.91], [2.65, 7.92, 5.28], [9.58, 0.22, 10.93], [13.07, 13.57, 2.5], [13.01, 13.86, 10.78], [4.97, 0.35, 12.74], [12.42, 8.08, 11.42], [7.27, 8.62, 5.75], [2.17, 0.79, 5.66], [6.63, 6.53, 0.74], [1.97, 13.06, 2.55]], "Se": [[1.19, 7.55, 3.43], [3.96, 5.96, 5.5], [10.13, 13.22, 12.6], [7.63, 10.61, 10.77], [5.83, 2.58, 12.7], [1.89, 1.84, 13.18], [14.06, 13.13, 4.65], [13.43, 8.2, 1.2], [9.37, 2.5, 11.67], [3.74, 14.27, 10.84], [13.71, 12.18, 7.76], [2.34, 6.56, 14.08], [3.27, 0.07, 3.68], [10.26, 0.35, 4.17], [2.2, 11.01, 12.52], [8.19, 11.73, 1.0], [10.29, 3.72, 6.09], [6.34, 10.16, 7.31], [4.0, 9.86, 4.73], [0.81, 11.39, 3.79], [13.21, 11.61, 9.93], [11.41, 6.67, 13.0], [1.43, 8.16, 7.34], [13.37, 4.72, 4.24], [5.89, 8.81, 3.8], [11.2, 1.52, 5.94], [2.14, 10.24, 8.17], [12.25, 8.11, 3.27], [3.27, 9.06, 11.58], [8.84, 0.89, 0.28], [3.5, 0.85, 14.59], [1.58, 4.16, 10.16], [3.61, 11.97, 1.21], [8.4, 5.32, 3.7], [0.28, 13.9, 1.04], [3.62, 2.42, 6.62], [2.56, 9.91, 1.41], [9.98, 11.59, 8.03], [9.72, 11.86, 2.74], [12.3, 14.04, 13.04], [10.71, 4.92, 0.93], [0.47, 5.25, 13.58], [11.83, 0.95, 2.48], [7.82, 2.69, 1.44], [13.21, 5.43, 7.78], [12.4, 10.02, 12.82], [9.81, 3.72, 8.39], [6.45, 13.2, 13.25], [10.83, 7.53, 6.23], [12.49, 3.53, 0.29], [5.01, 5.1, 1.75], [3.41, 5.55, 10.59], [5.04, 4.96, 9.01], [7.27, 6.52, 6.9], [5.48, 8.41, 14.47], [12.64, 4.14, 11.01], [8.41, 7.15, 2.22], [9.5, 9.09, 5.06], [3.96, 4.82, 14.3], [11.85, 11.65, 1.72], [7.22, 2.9, 10.87], [4.02, 9.9, 9.54], [10.75, 8.15, 9.76], [4.42, 13.36, 7.19], [7.44, 13.31, 6.08], [11.59, 12.08, 6.45], [2.12, 13.74, 7.35], [7.71, 14.04, 9.71], [0.28, 0.58, 10.3], [0.02, 1.75, 5.46], [8.33, 8.82, 12.11], [6.86, 0.95, 5.78], [1.0, 2.8, 1.86], [2.28, 3.9, 3.46], [0.94, 10.06, 14.19], [7.58, 5.75, 13.34], [7.54, 8.97, 9.0], [11.44, 0.38, 9.43], [11.94, 8.83, 7.84], [0.05, 7.71, 10.73]]}}, "density": {"method": "The volume that VASP's r²SCAN+rVV10 gave after the learned potential's quench.", "known_error": "It was about 4% under the measured density in 32 chalcogenide glasses and films.", "g_per_cm3": 4.26}, "thermal_conductivity": {"method": "Calculated by the harmonic theory of Allen and Feldman, in r²SCAN+rVV10 without spin, by our plane-wave PAW DFT code. That relaxed the cell's atoms again at its volume, to 0.003 eV/Å, and found its force constants by perturbation theory, at 300 eV and Γ. They were interpolated to 4×4×4 wavevectors, with the long-ranged forces of the Born charges. A mode's diffusivity sums its couplings to the others by the heat flux, and we gave that sum's delta function a Gaussian's standard deviation of 0.35 meV, which is four spacings of the lower half of the modes. The modes have Bose–Einstein statistics, and the structure is frozen at every temperature. Anharmonicity, the long free paths of sound waves, any electrons' heat and a film's interfaces are left out.", "known_error": "It usually reads low, and it failed its check on changes. For about 35 chalcogenide glasses and films at room temperature, it gave a median of about 0.75 of the measured value, and 0.6 to 1.15 for eight in ten. Most bulk selenides read about 0.7, as did Ge₂Sb₂Te₅, the best-measured film, while one laboratory's films and two Te-rich glasses mostly read high. It followed the changes among bulk Ge–Ga–Se glasses, but among like tellurides it did worse than assuming none. Other temperatures are unchecked, and many such glasses soften or crystallise below 600 K.", "at_300_k_w_per_m_k": 0.132, "along_x_y_and_z_at_300_k_w_per_m_k": [0.16, 0.0942, 0.141], "by_temperature_w_per_m_k": {"100 K": 0.12, "150 K": 0.127, "200 K": 0.13, "250 K": 0.131, "300 K": 0.132, "400 K": 0.133, "500 K": 0.133, "600 K": 0.133}}, "dielectric_response": {"method": "Perturbation theory in r²SCAN+rVV10 by our DFT code, on one shifted k-point, with the ions' part from the harmonic modes at Γ. One soft mode can dominate that part in a cell.", "known_error": "These weren't checked against measurements, and defect levels in a quenched cell's gap can inflate them. In 99 chalcogenide cells the electronic constant was a median 6% above that of a method in VASP, and the static one 9%.", "electronic_dielectric_constant": 6.94, "static_dielectric_constant": 8.39, "mean_born_charges_e": {"As": 1.62, "Ge": 2.37, "Se": -0.57}}, "run_times": ["r²SCAN+rVV10 relaxation, perturbation theory with a field and Allen–Feldman sums in our DFT code (103 atoms): 1,141 s on 16 vCPUs (AMD EPYC)."]}